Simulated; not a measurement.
{"series": "A free film of Hf0.5Zr0.5O2, 6 layers of cations thick, with 4 in each, at its crystal's own lattice, doped with 1 × (2 Lu for Hf and 1 O vacancy) in the cell", "what_changes": "the phase and its face", "about": "These values are gathered from the members' own records, and the series may have further members that aren't given here. A pair of members is compared in the methods that have both. The methods disagree on it if two put it in opposite orders, each by more than any stated margin, and it's otherwise too close to tell if one is within that margin. Signs are counted likewise. A percentage is null where the mean size is within the margin. Agreement between methods doesn't show that they're right.", "quantities": [{"quantity": "the segregation energy from the middle to the top layer, in eV for each atom of the first-named dopant", "methods_and_checks": ["Single points, in VASP unless another code is named, on r²SCAN+rVV10 structures that the learned potential PET-MAD searched, at 0 K with static nuclei. One-shot HSE06 is HSE06's energy and levels on r²SCAN+rVV10's orbitals, without self-consistency. Each member is in the lowest form that was found to keep its phase and its dopants' depth, and their sites in those needn't be alike. r²SCAN+rVV10's segregation energies, against 4 estimated from annealed surfaces (Y in ZrO2 and Al2O3, Ca in MgO and Mg in Al2O3): 143% off on average (our mark is 50%), and 3 are too large in size; 4 of 4 have the right sign. This missed our marks. Their trends across dopants, and the solution energies, are unchecked. A search with twice the effort, from another seed, found a lower form, by over 0.05 eV a cell, in 3 of 35 of the dopants' depths that keep their phase. The largest gain was 1.05 eV a cell, or 70% of their mean solution energy."], "members": [{"member": "monoclinic (P2₁/c), (-111)", "note": "Its record lists doubts. With the dopants in the second layer, the O vacancy has ended at or partly at the top face, so the values there include its own segregation.", "r²SCAN+rVV10": -0.9, "r²SCAN": -0.83, "PBEsol": -0.791, "LDA": -0.863, "one-shot HSE06": -0.802}, {"member": "monoclinic (P2₁/c), (001)", "note": "Its record lists doubts. With the dopants in the second layer, the O vacancy has ended at or partly at the top face, so the values there include its own segregation.", "r²SCAN+rVV10": -0.582, "r²SCAN": -0.543, "PBEsol": -0.604, "LDA": -0.73, "one-shot HSE06": -0.57}, {"member": "polar orthorhombic (Pca2₁), (001), with 2 × (OH⁻ added on the polarisation's positive face and H⁺ added on its negative one)", "note": "Its record lists doubts. With the dopants in the middle, the bonds of a face's layer change by 0.48 Å, though the film passes our mark, so the values that count from it include that rearrangement. Its top is the polarisation's negative face.", "r²SCAN+rVV10": -0.258, "r²SCAN": -0.168, "PBEsol": -0.19, "LDA": -0.334, "one-shot HSE06": -0.148}, {"member": "polar orthorhombic (Pca2₁), (100)", "note": "Its record lists doubts. With the dopants in the middle, the bonds of a face's layer change by 0.35 Å, though the film passes our mark, so the values that count from it include that rearrangement.", "r²SCAN+rVV10": -0.338, "r²SCAN": -0.281, "PBEsol": -0.3, "LDA": -0.383, "one-shot HSE06": -0.274}, {"member": "tetragonal (P4₂/nmc), (101)", "note": "Its record lists doubts. With the dopants in the middle, a lower form only narrowly fails our mark for keeping the phase, so no value here counts from there. With the dopants in the middle, the bonds of a face's layer change by 0.37 Å, though the film passes our mark, so the values that count from it include that rearrangement."}], "agreement": {"margin": 0.03, "all methods": {"on_each_member's_sign": {"agree": 4, "disagree": 0}, "on_each_pair's_order": {"agree": 6, "disagree": 0}}, "r²SCAN against r²SCAN+rVV10": {"on_each_member's_sign": {"agree": 4, "disagree": 0}, "on_each_pair's_order": {"agree": 6, "disagree": 0}, "mean_difference": 0.064, "mean_absolute_difference_as_percent_of_the_mean_size": 12.3, "mean_absolute_difference_in_changes_between_members_as_percent_of_their_mean_size": 7.6}, "PBEsol against r²SCAN+rVV10": {"on_each_member's_sign": {"agree": 4, "disagree": 0}, "on_each_pair's_order": {"agree": 6, "disagree": 0}, "mean_difference": 0.0483, "mean_absolute_difference_as_percent_of_the_mean_size": 11.4, "mean_absolute_difference_in_changes_between_members_as_percent_of_their_mean_size": 19.5}, "LDA against r²SCAN+rVV10": {"on_each_member's_sign": {"agree": 4, "disagree": 0}, "on_each_pair's_order": {"agree": 6, "disagree": 0}, "mean_difference": -0.058, "mean_absolute_difference_as_percent_of_the_mean_size": 14.7, "mean_absolute_difference_in_changes_between_members_as_percent_of_their_mean_size": 27.0}, "one-shot HSE06 against r²SCAN+rVV10": {"on_each_member's_sign": {"agree": 4, "disagree": 0}, "on_each_pair's_order": {"agree": 6, "disagree": 0}, "mean_difference": 0.071, "mean_absolute_difference_as_percent_of_the_mean_size": 13.7, "mean_absolute_difference_in_changes_between_members_as_percent_of_their_mean_size": 15.1}}}, {"quantity": "the segregation energy from the middle to the second layer, in eV for each atom of the first-named dopant", "methods_and_checks": ["Single points, in VASP unless another code is named, on r²SCAN+rVV10 structures that the learned potential PET-MAD searched, at 0 K with static nuclei. One-shot HSE06 is HSE06's energy and levels on r²SCAN+rVV10's orbitals, without self-consistency. Each member is in the lowest form that was found to keep its phase and its dopants' depth, and their sites in those needn't be alike. r²SCAN+rVV10's segregation energies, against 4 estimated from annealed surfaces (Y in ZrO2 and Al2O3, Ca in MgO and Mg in Al2O3): 143% off on average (our mark is 50%), and 3 are too large in size; 4 of 4 have the right sign. This missed our marks. Their trends across dopants, and the solution energies, are unchecked. A search with twice the effort, from another seed, found a lower form, by over 0.05 eV a cell, in 3 of 35 of the dopants' depths that keep their phase. The largest gain was 1.05 eV a cell, or 70% of their mean solution energy."], "members": [{"member": "monoclinic (P2₁/c), (-111)", "note": "Its record lists doubts. With the dopants in the second layer, the O vacancy has ended at or partly at the top face, so the values there include its own segregation.", "r²SCAN+rVV10": -0.564, "r²SCAN": -0.495, "PBEsol": -0.498, "LDA": -0.615, "one-shot HSE06": -0.478}, {"member": "monoclinic (P2₁/c), (001)", "note": "Its record lists doubts. With the dopants in the second layer, the O vacancy has ended at or partly at the top face, so the values there include its own segregation.", "r²SCAN+rVV10": -0.465, "r²SCAN": -0.509, "PBEsol": -0.555, "LDA": -0.512, "one-shot HSE06": -0.636}, {"member": "polar orthorhombic (Pca2₁), (100)", "note": "Its record lists doubts. With the dopants in the middle, the bonds of a face's layer change by 0.35 Å, though the film passes our mark, so the values that count from it include that rearrangement.", "r²SCAN+rVV10": -0.202, "r²SCAN": -0.214, "PBEsol": -0.285, "LDA": -0.237, "one-shot HSE06": -0.295}, {"member": "tetragonal (P4₂/nmc), (101)", "note": "Its record lists doubts. With the dopants in the middle, a lower form only narrowly fails our mark for keeping the phase, so no value here counts from there. With the dopants in the middle, the bonds of a face's layer change by 0.37 Å, though the film passes our mark, so the values that count from it include that rearrangement."}], "agreement": {"margin": 0.03, "all methods": {"on_each_member's_sign": {"agree": 3, "disagree": 0}, "on_each_pair's_order": {"agree": 2, "disagree": 1}}, "r²SCAN against r²SCAN+rVV10": {"on_each_member's_sign": {"agree": 3, "disagree": 0}, "on_each_pair's_order": {"agree": 2, "disagree": 0, "too_close_to_tell": 1}, "mean_difference": 0.00433, "mean_absolute_difference_as_percent_of_the_mean_size": 10.2, "mean_absolute_difference_in_changes_between_members_as_percent_of_their_mean_size": 31.2}, "PBEsol against r²SCAN+rVV10": {"on_each_member's_sign": {"agree": 3, "disagree": 0}, "on_each_pair's_order": {"agree": 2, "disagree": 1}, "mean_difference": -0.0357, "mean_absolute_difference_as_percent_of_the_mean_size": 19.4, "mean_absolute_difference_in_changes_between_members_as_percent_of_their_mean_size": 43.1}, "LDA against r²SCAN+rVV10": {"on_each_member's_sign": {"agree": 3, "disagree": 0}, "on_each_pair's_order": {"agree": 3, "disagree": 0}, "mean_difference": -0.0443, "mean_absolute_difference_as_percent_of_the_mean_size": 10.8, "mean_absolute_difference_in_changes_between_members_as_percent_of_their_mean_size": 4.4}, "one-shot HSE06 against r²SCAN+rVV10": {"on_each_member's_sign": {"agree": 3, "disagree": 0}, "on_each_pair's_order": {"agree": 2, "disagree": 1}, "mean_difference": -0.0593, "mean_absolute_difference_as_percent_of_the_mean_size": 28.4, "mean_absolute_difference_in_changes_between_members_as_percent_of_their_mean_size": 71.0}}}, {"quantity": "the segregation energy from the second to the top layer, in eV for each atom of the first-named dopant", "methods_and_checks": ["Single points, in VASP unless another code is named, on r²SCAN+rVV10 structures that the learned potential PET-MAD searched, at 0 K with static nuclei. One-shot HSE06 is HSE06's energy and levels on r²SCAN+rVV10's orbitals, without self-consistency. Each member is in the lowest form that was found to keep its phase and its dopants' depth, and their sites in those needn't be alike. r²SCAN+rVV10's segregation energies, against 4 estimated from annealed surfaces (Y in ZrO2 and Al2O3, Ca in MgO and Mg in Al2O3): 143% off on average (our mark is 50%), and 3 are too large in size; 4 of 4 have the right sign. This missed our marks. Their trends across dopants, and the solution energies, are unchecked. A search with twice the effort, from another seed, found a lower form, by over 0.05 eV a cell, in 3 of 35 of the dopants' depths that keep their phase. The largest gain was 1.05 eV a cell, or 70% of their mean solution energy."], "members": [{"member": "monoclinic (P2₁/c), (-111)", "note": "Its record lists doubts. With the dopants in the second layer, the O vacancy has ended at or partly at the top face, so the values there include its own segregation.", "r²SCAN+rVV10": -0.336, "r²SCAN": -0.334, "PBEsol": -0.293, "LDA": -0.248, "one-shot HSE06": -0.325}, {"member": "monoclinic (P2₁/c), (001)", "note": "Its record lists doubts. With the dopants in the second layer, the O vacancy has ended at or partly at the top face, so the values there include its own segregation.", "r²SCAN+rVV10": -0.117, "r²SCAN": -0.034, "PBEsol": -0.049, "LDA": -0.218, "one-shot HSE06": 0.066}, {"member": "polar orthorhombic (Pca2₁), (100)", "note": "Its record lists doubts. With the dopants in the middle, the bonds of a face's layer change by 0.35 Å, though the film passes our mark, so the values that count from it include that rearrangement.", "r²SCAN+rVV10": -0.136, "r²SCAN": -0.067, "PBEsol": -0.016, "LDA": -0.146, "one-shot HSE06": 0.02}, {"member": "tetragonal (P4₂/nmc), (101)", "note": "Its record lists doubts. With the dopants in the middle, a lower form only narrowly fails our mark for keeping the phase, so no value here counts from there. With the dopants in the middle, the bonds of a face's layer change by 0.37 Å, though the film passes our mark, so the values that count from it include that rearrangement.", "r²SCAN+rVV10": 0.07, "r²SCAN": 0.082, "PBEsol": 0.102, "LDA": 0.125, "one-shot HSE06": 0.07}], "agreement": {"margin": 0.03, "all methods": {"on_each_member's_sign": {"agree": 2, "disagree": 1, "too_close_to_tell": 1}, "on_each_pair's_order": {"agree": 3, "disagree": 1, "too_close_to_tell": 2}}, "r²SCAN against r²SCAN+rVV10": {"on_each_member's_sign": {"agree": 4, "disagree": 0}, "on_each_pair's_order": {"agree": 5, "disagree": 0, "too_close_to_tell": 1}, "mean_difference": 0.0415, "mean_absolute_difference_as_percent_of_the_mean_size": 25.2, "mean_absolute_difference_in_changes_between_members_as_percent_of_their_mean_size": 24.3}, "PBEsol against r²SCAN+rVV10": {"on_each_member's_sign": {"agree": 3, "disagree": 0, "too_close_to_tell": 1}, "on_each_pair's_order": {"agree": 5, "disagree": 0, "too_close_to_tell": 1}, "mean_difference": 0.0658, "mean_absolute_difference_as_percent_of_the_mean_size": 39.9, "mean_absolute_difference_in_changes_between_members_as_percent_of_their_mean_size": 23.4}, "LDA against r²SCAN+rVV10": {"on_each_member's_sign": {"agree": 4, "disagree": 0}, "on_each_pair's_order": {"agree": 4, "disagree": 0, "too_close_to_tell": 2}, "mean_difference": 0.008, "mean_absolute_difference_as_percent_of_the_mean_size": 38.5, "mean_absolute_difference_in_changes_between_members_as_percent_of_their_mean_size": 51.1}, "one-shot HSE06 against r²SCAN+rVV10": {"on_each_member's_sign": {"agree": 2, "disagree": 1, "too_close_to_tell": 1}, "on_each_pair's_order": {"agree": 4, "disagree": 0, "too_close_to_tell": 2}, "mean_difference": 0.0875, "mean_absolute_difference_as_percent_of_the_mean_size": 53.1, "mean_absolute_difference_in_changes_between_members_as_percent_of_their_mean_size": 56.1}}}, {"quantity": "the solution energy in the middle, against the dopants' and the host's own compounds, in eV for each atom of the first-named dopant", "methods_and_checks": ["Single points, in VASP unless another code is named, on r²SCAN+rVV10 structures that the learned potential PET-MAD searched, at 0 K with static nuclei. One-shot HSE06 is HSE06's energy and levels on r²SCAN+rVV10's orbitals, without self-consistency. Each member is in the lowest form that was found to keep its phase and its dopants' depth, and their sites in those needn't be alike. r²SCAN+rVV10's segregation energies, against 4 estimated from annealed surfaces (Y in ZrO2 and Al2O3, Ca in MgO and Mg in Al2O3): 143% off on average (our mark is 50%), and 3 are too large in size; 4 of 4 have the right sign. This missed our marks. Their trends across dopants, and the solution energies, are unchecked. A search with twice the effort, from another seed, found a lower form, by over 0.05 eV a cell, in 3 of 35 of the dopants' depths that keep their phase. The largest gain was 1.05 eV a cell, or 70% of their mean solution energy."], "members": [{"member": "monoclinic (P2₁/c), (-111)", "note": "Its record lists doubts. With the dopants in the second layer, the O vacancy has ended at or partly at the top face, so the values there include its own segregation.", "r²SCAN+rVV10": 0.752, "r²SCAN": 0.709, "PBEsol": 0.664, "LDA": 0.706, "one-shot HSE06": 0.658}, {"member": "monoclinic (P2₁/c), (001)", "note": "Its record lists doubts. With the dopants in the second layer, the O vacancy has ended at or partly at the top face, so the values there include its own segregation.", "r²SCAN+rVV10": 0.542, "r²SCAN": 0.583, "PBEsol": 0.531, "LDA": 0.489, "one-shot HSE06": 0.623}, {"member": "polar orthorhombic (Pca2₁), (001), with 2 × (OH⁻ added on the polarisation's positive face and H⁺ added on its negative one)", "note": "Its record lists doubts. With the dopants in the middle, the bonds of a face's layer change by 0.48 Å, though the film passes our mark, so the values that count from it include that rearrangement. Its top is the polarisation's negative face.", "r²SCAN+rVV10": -0.021, "r²SCAN": -0.06, "PBEsol": -0.087, "LDA": -0.056, "one-shot HSE06": -0.102}, {"member": "polar orthorhombic (Pca2₁), (100)", "note": "Its record lists doubts. With the dopants in the middle, the bonds of a face's layer change by 0.35 Å, though the film passes our mark, so the values that count from it include that rearrangement.", "r²SCAN+rVV10": 0.539, "r²SCAN": 0.53, "PBEsol": 0.448, "LDA": 0.403, "one-shot HSE06": 0.506}, {"member": "tetragonal (P4₂/nmc), (101)", "note": "Its record lists doubts. With the dopants in the middle, a lower form only narrowly fails our mark for keeping the phase, so no value here counts from there. With the dopants in the middle, the bonds of a face's layer change by 0.37 Å, though the film passes our mark, so the values that count from it include that rearrangement."}], "agreement": {"margin": 0.03, "all methods": {"on_each_member's_sign": {"agree": 3, "disagree": 0, "too_close_to_tell": 1}, "on_each_pair's_order": {"agree": 5, "disagree": 0, "too_close_to_tell": 1}}, "r²SCAN against r²SCAN+rVV10": {"on_each_member's_sign": {"agree": 3, "disagree": 0, "too_close_to_tell": 1}, "on_each_pair's_order": {"agree": 5, "disagree": 0, "too_close_to_tell": 1}, "mean_difference": -0.0125, "mean_absolute_difference_as_percent_of_the_mean_size": 7.1, "mean_absolute_difference_in_changes_between_members_as_percent_of_their_mean_size": 12.1}, "PBEsol against r²SCAN+rVV10": {"on_each_member's_sign": {"agree": 3, "disagree": 0, "too_close_to_tell": 1}, "on_each_pair's_order": {"agree": 5, "disagree": 0, "too_close_to_tell": 1}, "mean_difference": -0.064, "mean_absolute_difference_as_percent_of_the_mean_size": 13.8, "mean_absolute_difference_in_changes_between_members_as_percent_of_their_mean_size": 11.3}, "LDA against r²SCAN+rVV10": {"on_each_member's_sign": {"agree": 3, "disagree": 0, "too_close_to_tell": 1}, "on_each_pair's_order": {"agree": 5, "disagree": 0, "too_close_to_tell": 1}, "mean_difference": -0.0675, "mean_absolute_difference_as_percent_of_the_mean_size": 14.6, "mean_absolute_difference_in_changes_between_members_as_percent_of_their_mean_size": 13.4}, "one-shot HSE06 against r²SCAN+rVV10": {"on_each_member's_sign": {"agree": 3, "disagree": 0, "too_close_to_tell": 1}, "on_each_pair's_order": {"agree": 5, "disagree": 0, "too_close_to_tell": 1}, "mean_difference": -0.0318, "mean_absolute_difference_as_percent_of_the_mean_size": 15.6, "mean_absolute_difference_in_changes_between_members_as_percent_of_their_mean_size": 24.7}}}, {"quantity": "the solution energy in the top layer, against the dopants' and the host's own compounds, in eV for each atom of the first-named dopant", "methods_and_checks": ["Single points, in VASP unless another code is named, on r²SCAN+rVV10 structures that the learned potential PET-MAD searched, at 0 K with static nuclei. One-shot HSE06 is HSE06's energy and levels on r²SCAN+rVV10's orbitals, without self-consistency. Each member is in the lowest form that was found to keep its phase and its dopants' depth, and their sites in those needn't be alike. r²SCAN+rVV10's segregation energies, against 4 estimated from annealed surfaces (Y in ZrO2 and Al2O3, Ca in MgO and Mg in Al2O3): 143% off on average (our mark is 50%), and 3 are too large in size; 4 of 4 have the right sign. This missed our marks. Their trends across dopants, and the solution energies, are unchecked. A search with twice the effort, from another seed, found a lower form, by over 0.05 eV a cell, in 3 of 35 of the dopants' depths that keep their phase. The largest gain was 1.05 eV a cell, or 70% of their mean solution energy."], "members": [{"member": "monoclinic (P2₁/c), (-111)", "note": "Its record lists doubts. With the dopants in the second layer, the O vacancy has ended at or partly at the top face, so the values there include its own segregation.", "r²SCAN+rVV10": -0.148, "r²SCAN": -0.121, "PBEsol": -0.127, "LDA": -0.157, "one-shot HSE06": -0.144}, {"member": "monoclinic (P2₁/c), (001)", "note": "Its record lists doubts. With the dopants in the second layer, the O vacancy has ended at or partly at the top face, so the values there include its own segregation.", "r²SCAN+rVV10": -0.04, "r²SCAN": 0.04, "PBEsol": -0.073, "LDA": -0.241, "one-shot HSE06": 0.053}, {"member": "polar orthorhombic (Pca2₁), (001), with 2 × (OH⁻ added on the polarisation's positive face and H⁺ added on its negative one)", "note": "Its record lists doubts. With the dopants in the middle, the bonds of a face's layer change by 0.48 Å, though the film passes our mark, so the values that count from it include that rearrangement. Its top is the polarisation's negative face.", "r²SCAN+rVV10": -0.279, "r²SCAN": -0.228, "PBEsol": -0.277, "LDA": -0.391, "one-shot HSE06": -0.25}, {"member": "polar orthorhombic (Pca2₁), (100)", "note": "Its record lists doubts. With the dopants in the middle, the bonds of a face's layer change by 0.35 Å, though the film passes our mark, so the values that count from it include that rearrangement.", "r²SCAN+rVV10": 0.201, "r²SCAN": 0.248, "PBEsol": 0.148, "LDA": 0.02, "one-shot HSE06": 0.232}, {"member": "tetragonal (P4₂/nmc), (101)", "note": "Its record lists doubts. With the dopants in the middle, a lower form only narrowly fails our mark for keeping the phase, so no value here counts from there. With the dopants in the middle, the bonds of a face's layer change by 0.37 Å, though the film passes our mark, so the values that count from it include that rearrangement.", "r²SCAN+rVV10": -0.513, "r²SCAN": -0.525, "PBEsol": -0.499, "LDA": -0.474, "one-shot HSE06": -0.583}], "agreement": {"margin": 0.03, "all methods": {"on_each_member's_sign": {"agree": 3, "disagree": 1, "too_close_to_tell": 1}, "on_each_pair's_order": {"agree": 9, "disagree": 1}}, "r²SCAN against r²SCAN+rVV10": {"on_each_member's_sign": {"agree": 4, "disagree": 1}, "on_each_pair's_order": {"agree": 10, "disagree": 0}, "mean_difference": 0.0386, "mean_absolute_difference_as_percent_of_the_mean_size": 18.4, "mean_absolute_difference_in_changes_between_members_as_percent_of_their_mean_size": 12.5}, "PBEsol against r²SCAN+rVV10": {"on_each_member's_sign": {"agree": 5, "disagree": 0}, "on_each_pair's_order": {"agree": 10, "disagree": 0}, "mean_difference": -0.0098, "mean_absolute_difference_as_percent_of_the_mean_size": 10.4, "mean_absolute_difference_in_changes_between_members_as_percent_of_their_mean_size": 11.7}, "LDA against r²SCAN+rVV10": {"on_each_member's_sign": {"agree": 4, "disagree": 0, "too_close_to_tell": 1}, "on_each_pair's_order": {"agree": 9, "disagree": 1}, "mean_difference": -0.0928, "mean_absolute_difference_as_percent_of_the_mean_size": 45.9, "mean_absolute_difference_in_changes_between_members_as_percent_of_their_mean_size": 39.1}, "one-shot HSE06 against r²SCAN+rVV10": {"on_each_member's_sign": {"agree": 4, "disagree": 1}, "on_each_pair's_order": {"agree": 10, "disagree": 0}, "mean_difference": 0.0174, "mean_absolute_difference_as_percent_of_the_mean_size": 19.2, "mean_absolute_difference_in_changes_between_members_as_percent_of_their_mean_size": 21.2}}}, {"quantity": "the change in the top's vacuum level over the bottom's, with the dopants in the top layer, in eV", "methods_and_checks": [{"for": ["monoclinic (P2₁/c), (-111)", "monoclinic (P2₁/c), (001)", "polar orthorhombic (Pca2₁), (100)", "tetragonal (P4₂/nmc), (101)"], "about": "Single points, in VASP unless another code is named, on r²SCAN+rVV10 structures that the learned potential PET-MAD searched, at 0 K with static nuclei. One-shot HSE06 is HSE06's energy and levels on r²SCAN+rVV10's orbitals, without self-consistency. Each member is in the lowest form that was found to keep its phase and its dopants' depth, and their sites in those needn't be alike. It hasn't been checked against measurements. A search with twice the effort, from another seed, found a lower form, by over 0.05 eV a cell, in 3 of 35 of the dopants' depths that keep their phase. The largest gain was 1.05 eV a cell, or 70% of their mean solution energy. A doped film often has several nearly tied forms, and which is lowest can change the vacuum's step by 1 eV, or as much as its whole size."}, {"for": ["polar orthorhombic (Pca2₁), (001), with 2 × (OH⁻ added on the polarisation's positive face and H⁺ added on its negative one)"], "about": "Single points, in VASP unless another code is named, on r²SCAN+rVV10 structures that the learned potential PET-MAD searched, at 0 K with static nuclei. One-shot HSE06 is HSE06's energy and levels on r²SCAN+rVV10's orbitals, without self-consistency. Each member is in the lowest form that was found to keep its phase and its dopants' depth, and their sites in those needn't be alike. It hasn't been checked against measurements. A search with twice the effort, from another seed, found a lower form, by over 0.05 eV a cell, in 3 of 35 of the dopants' depths that keep their phase. The largest gain was 1.05 eV a cell, or 70% of their mean solution energy. With hydrogen on the faces, the levels depend on which of several nearly tied arrangements is lowest. In 33 of our first 94 watered films with several forms, those within 0.1 eV of each other differed by over 0.5 eV in the vacuum's step, and by up to 1.9 eV, or 30% of an ionisation energy. A doped film often has several nearly tied forms, and which is lowest can change the vacuum's step by 1 eV, or as much as its whole size."}], "members": [{"member": "monoclinic (P2₁/c), (-111)", "note": "Its record lists doubts. With the dopants in the second layer, the O vacancy has ended at or partly at the top face, so the values there include its own segregation.", "r²SCAN+rVV10": -0.87, "r²SCAN": -0.88, "PBEsol": -0.85, "LDA": -0.85}, {"member": "monoclinic (P2₁/c), (001)", "note": "Its record lists doubts. With the dopants in the second layer, the O vacancy has ended at or partly at the top face, so the values there include its own segregation. ", "r²SCAN+rVV10": -0.4, "r²SCAN": -0.4}, {"member": "polar orthorhombic (Pca2₁), (001), with 2 × (OH⁻ added on the polarisation's positive face and H⁺ added on its negative one)", "note": "Its record lists doubts. With the dopants in the middle, the bonds of a face's layer change by 0.48 Å, though the film passes our mark, so the values that count from it include that rearrangement. Its top is the polarisation's negative face.", "r²SCAN+rVV10": -0.05, "r²SCAN": -0.06, "PBEsol": -0.04, "LDA": -0.02}, {"member": "polar orthorhombic (Pca2₁), (100)", "note": "Its record lists doubts. With the dopants in the middle, the bonds of a face's layer change by 0.35 Å, though the film passes our mark, so the values that count from it include that rearrangement.", "r²SCAN+rVV10": -0.68, "r²SCAN": -0.68, "PBEsol": -0.65, "LDA": -0.64}, {"member": "tetragonal (P4₂/nmc), (101)", "note": "Its record lists doubts. With the dopants in the middle, a lower form only narrowly fails our mark for keeping the phase, so no value here counts from there. With the dopants in the middle, the bonds of a face's layer change by 0.37 Å, though the film passes our mark, so the values that count from it include that rearrangement.", "r²SCAN+rVV10": -0.3, "r²SCAN": -0.3, "PBEsol": -0.33, "LDA": -0.33}]}]}